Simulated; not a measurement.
{"formula": "Sr3MoO6", "space_group": "R-3", "property": "electric field gradients and quadrupole couplings", "method": {"name": "r²SCAN", "program": "dft", "known_error": "In our tests on 74 crystals, 83 quadrupole couplings of various elements lay typically 10% from the measured ones, and within 25% four times in five, though small ones can be far off."}, "notes": ["The gradients are for atoms at rest. Vzz is the tensor's principal value of largest size. A coupling is the size of eQVzz/h, for the isotope's tabulated quadrupole moment Q (Stone, IAEA, INDC(NDS)-0833, 2021). A site's number counts its element's sites in the structure's order.", "The remaining notes are on the crystal's structure and ground state.", "The gap in r²SCAN is typically 20 to 30% too narrow, by our tests."], "structure": {"cell": {"a": 9.817, "c": 11.451}, "sites": [["Sr", "18f", 0.0411, 0.2698, 0.2052], ["Mo", "3a", 0, 0, 0], ["Mo", "3b", 0, 0, 0.5], ["O", "18f", 0.0259, 0.1709, 0.9014], ["O", "18f", 0.0255, 0.1763, 0.4069]], "relaxed_in": "r²SCAN", "starting_structure": "a calculated one from the Alexandria database"}, "values": {"sites": {"Sr": {"Vzz_1e21_V_per_m2": -3.18, "asymmetry": 0.65, "isotope": "87Sr", "quadrupole_coupling_size_MHz": 23.5, "highest_NQR_line_MHz": 3.77}, "Mo1": {"Vzz_1e21_V_per_m2": -0.61, "asymmetry": 0.0, "isotope": "95Mo", "quadrupole_coupling_size_MHz": 0.324, "highest_NQR_line_MHz": 0.097}, "Mo2": {"Vzz_1e21_V_per_m2": 4.53, "asymmetry": 0.0, "isotope": "95Mo", "quadrupole_coupling_size_MHz": 2.41, "highest_NQR_line_MHz": 0.722}, "O1": {"Vzz_1e21_V_per_m2": 1.13, "asymmetry": 0.1, "Vzz_axis": "towards a neighbouring Mo", "isotope": "17O", "quadrupole_coupling_size_MHz": 0.701, "highest_NQR_line_MHz": 0.21}, "O2": {"Vzz_1e21_V_per_m2": 1.4, "asymmetry": 0.3, "Vzz_axis": "at 16° to its shortest bond (to Mo)", "isotope": "17O", "quadrupole_coupling_size_MHz": 0.864, "highest_NQR_line_MHz": 0.255}}}, "ground_state": {"method": "r²SCAN", "program": "dft", "energy_above_hull_meV_per_atom": 27, "magnetic_order": "none"}, "notes_on_the_results": {"notes": ["By Löwdin's projections, O1's p orbital along the axis of Vzz holds 1.62 electrons, and the two across it 1.65 each on average; O2's p orbital along the axis of Vzz holds 1.62 electrons, and the two across it 1.66 each on average. These counts move charge from anions to cations, so they compare only between sites with like neighbours, and to about 0.03 electron. In our tests an imbalance of under 0.2 electron followed the gradient poorly.", "The remaining notes are on the crystal's structure and ground state.", "The crystal lies 27 meV per atom above another structure of this formula, one built by analogy with a form of Sr₃WO₆, in space group P1."]}, "run_times": {"this_property": ["r²SCAN single point with electric field gradients (20 atoms, 128 k-points): 6 s on 16 vCPUs (AMD EPYC).", "r²SCAN single point (20 atoms, 128 k-points): 8 s on 16 vCPUs (AMD EPYC).", "Together these used 3.7 vCPU-minutes."]}}